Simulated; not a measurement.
{"series": "CH3C(C)C(C)CH2* + O* → CH2C(C)C(C)CH2* + OH*, on the clean faces of conductors", "what_changes": "the face", "about": "These values are gathered from the members' own records, and the series may have further members that aren't given here. A pair of members is compared in the methods that have both. The methods disagree on it if two put it in opposite orders, each by more than any stated margin, and it's otherwise too close to tell if one is within that margin. Signs are counted likewise. A percentage is null where the mean size is within the margin. Agreement between methods doesn't show that they're right.", "quantities": [{"quantity": "the reaction's energy, in eV", "methods_and_checks": ["Plane-wave PAW DFT. rev-vdW-DF2 made the structures and vibrations, from starts that learned potentials proposed, and r²SCAN+rVV10, optB88-vdW and RPBE are single points on those structures. optB88-vdW is close kin to rev-vdW-DF2, so their agreement shows little, and RPBE has no dispersion, so it binds large fragments too weakly. A star marks what is adsorbed. Each fragment is alone in its cell on a clean face, where a film that grows is crowded and rough. Energies are electronic, with no zero-point energy unless they say so. Against 9 binding energies of H, O and small molecules on Ru, Rh and Ir, derived from measurements, the mean absolute error was 0.33 eV (29% of the mean size) in rev-vdW-DF2, 0.49 (43%) in r²SCAN+rVV10, 0.33 (29%) in optB88-vdW and 0.29 (25%) in RPBE. In rev-vdW-DF2, all of them were too strong. RPBE's error is mostly that of NH₃ and two alkanes, which it binds too weakly or not at all. In rev-vdW-DF2, 7 differences between them of over 0.2 eV (0.61 on average) were 25% off, and 100% had the right sign. So rev-vdW-DF2 missed our pass mark (0.2 eV and 25%, with differences under 50% off and 85% right in sign). Trends between faces are barely tested. No measured case had a halogen, a precursor or a large ligand, or was on Mo or a compound."], "members": [{"member": "Ru(0001)", "rev-vdW-DF2": 0.71, "r²SCAN+rVV10": 0.68, "optB88-vdW": 0.78, "RPBE": 0.9}, {"member": "Ru(10-15)", "rev-vdW-DF2": 0.24, "r²SCAN+rVV10": 0.2, "optB88-vdW": 0.28, "RPBE": 0.44}], "agreement": {"margin": 0.05, "all methods but RPBE": {"on_each_member's_sign": {"agree": 2, "disagree": 0}, "on_each_pair's_order": {"agree": 1, "disagree": 0}}, "all methods": {"on_each_member's_sign": {"agree": 2, "disagree": 0}, "on_each_pair's_order": {"agree": 1, "disagree": 0}}, "r²SCAN+rVV10 against rev-vdW-DF2": {"on_each_member's_sign": {"agree": 2, "disagree": 0}, "on_each_pair's_order": {"agree": 1, "disagree": 0}, "mean_difference": -0.035, "mean_absolute_difference_as_percent_of_the_mean_size": 7.4, "mean_absolute_difference_in_changes_between_members_as_percent_of_their_mean_size": 2.1}, "optB88-vdW against rev-vdW-DF2": {"on_each_member's_sign": {"agree": 2, "disagree": 0}, "on_each_pair's_order": {"agree": 1, "disagree": 0}, "mean_difference": 0.055, "mean_absolute_difference_as_percent_of_the_mean_size": 11.6, "mean_absolute_difference_in_changes_between_members_as_percent_of_their_mean_size": 6.4}, "RPBE against rev-vdW-DF2": {"on_each_member's_sign": {"agree": 2, "disagree": 0}, "on_each_pair's_order": {"agree": 1, "disagree": 0}, "mean_difference": 0.195, "mean_absolute_difference_as_percent_of_the_mean_size": 41.1, "mean_absolute_difference_in_changes_between_members_as_percent_of_their_mean_size": 2.1}}}, {"quantity": "the barrier, as the rise from the reactants to the highest of them, the top and the products, in eV", "methods_and_checks": ["Plane-wave PAW DFT. rev-vdW-DF2 made the structures and vibrations, from starts that learned potentials proposed, and r²SCAN+rVV10, optB88-vdW and RPBE are single points on those structures. optB88-vdW is close kin to rev-vdW-DF2, so their agreement shows little, and RPBE has no dispersion, so it binds large fragments too weakly. A star marks what is adsorbed. Each fragment is alone in its cell on a clean face, where a film that grows is crowded and rough. Energies are electronic, with no zero-point energy unless they say so. Against 15 barriers of small molecules on Ru, Rh, Ir and NiAl, derived from measurements (three are those of functionals that match molecular beams, one of them RPBE), the mean absolute error was 0.41 eV (46% of the mean size) in rev-vdW-DF2, 0.50 (55%) in r²SCAN+rVV10, 0.35 (39%) in optB88-vdW and 0.16 (18%) in RPBE. On average rev-vdW-DF2 put the 7 from the gas 0.56 eV (77%) too low, the 5 splittings on the surface 0.29 eV (31%) too low and the 3 recombinations 0.28 eV (22%) too high. In rev-vdW-DF2, 29 differences between them of over 0.2 eV (0.87 on average) were 58% off, and 86% had the right sign. So rev-vdW-DF2 missed our pass mark (0.2 eV and 25%, with differences under 50% off and 85% right in sign). RPBE met it. Trends between faces are barely tested. No measured case had a halogen, a precursor or a large ligand, or was on Mo or a silicide."], "members": [{"member": "Ru(0001)", "rev-vdW-DF2": 1.62, "r²SCAN+rVV10": 1.76, "optB88-vdW": 1.63, "RPBE": 1.69}, {"member": "Ru(10-15)", "rev-vdW-DF2": 1.4, "r²SCAN+rVV10": 1.43, "optB88-vdW": 1.56, "RPBE": 1.81}], "agreement": {"margin": 0.05, "all methods but RPBE": {"on_each_member's_sign": {"agree": 2, "disagree": 0}, "on_each_pair's_order": {"agree": 1, "disagree": 0}}, "all methods": {"on_each_member's_sign": {"agree": 2, "disagree": 0}, "on_each_pair's_order": {"agree": 0, "disagree": 1}}, "r²SCAN+rVV10 against rev-vdW-DF2": {"on_each_member's_sign": {"agree": 2, "disagree": 0}, "on_each_pair's_order": {"agree": 1, "disagree": 0}, "mean_difference": 0.085, "mean_absolute_difference_as_percent_of_the_mean_size": 5.6, "mean_absolute_difference_in_changes_between_members_as_percent_of_their_mean_size": 50.0}, "optB88-vdW against rev-vdW-DF2": {"on_each_member's_sign": {"agree": 2, "disagree": 0}, "on_each_pair's_order": {"agree": 1, "disagree": 0}, "mean_difference": 0.085, "mean_absolute_difference_as_percent_of_the_mean_size": 5.6, "mean_absolute_difference_in_changes_between_members_as_percent_of_their_mean_size": 68.2}, "RPBE against rev-vdW-DF2": {"on_each_member's_sign": {"agree": 2, "disagree": 0}, "on_each_pair's_order": {"agree": 0, "disagree": 1}, "mean_difference": 0.24, "mean_absolute_difference_as_percent_of_the_mean_size": 15.9, "mean_absolute_difference_in_changes_between_members_as_percent_of_their_mean_size": 154.5}}}]}